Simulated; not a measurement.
{"formula": "BiB3O6", "space_group": "C2", "property": "orbital make-up of the electronic states", "method": {"name": "r²SCAN, with Löwdin's projections of the states", "program": "our DFT code", "known_error": "In our tests on 61 crystals, our DFT code and VASP agreed within 0.05 eV on a centre and 1 point on a share nine times in ten, but another choice of orbitals often changes a share by 10 to 60% of itself, and typically moves a centre by 0.1 eV, or by 0.3 for an early metal's d and 0.7 for a metal's p."}, "notes": ["Our DFT code projects the states on free atoms' orbitals, made orthogonal by Löwdin's method, and our own script averages over energy, so counts and shares are approximate.", "A shell's centre is the mean energy of the middle 80% of its filled states, over all its element's atoms, and its marks are the means around their 10% and 90% points. Its count includes its share of the bonds, so a formally empty shell has one too.", "What a shell has below the lowest energy that is counted, as in the 2s bands of N, O and F, is left out, so its count can be short.", "Energies are from the valence-band top, and states are counted down to −12 eV, or −17 for Bi 6s. A shell may have gaps between its marks, so its centre is a mean and needn't be a level. Weight in a distant band can pull a mark far out, and the centre too.", "The shares of the highest filled and the lowest empty state are means over any states that are degenerate with them. Those within 0.3 eV can differ, since a flatter band nearby can outweigh that state.", "The rest of the states lies in shells that aren't named, such as most elements' outer s, or in no orbital, as between the atoms.", "These states are calculated without spin–orbit coupling, which would split Bi 6p.", "The remaining notes are on the crystal's structure and ground state.", "A real form can lie above another if it is made at high pressure or temperature. DFT can also misrank two forms, as r²SCAN puts rutile above anatase, and hcp Co above bcc.", "With spin–orbit coupling a gap in r²SCAN is usually too narrow, so it needn't be nearer the real one than the gap without."], "values": {"filled_shells": {"Bi 6s": {"electrons_per_atom": 1.8, "centre_eV": -7.8, "lower_mark_eV": -10.1, "upper_mark_eV": -1.0}, "Bi 6p": {"electrons_per_atom": 1.3, "centre_eV": -3.57, "lower_mark_eV": -5.9, "upper_mark_eV": -1.1}, "B 2p": {"electrons_per_atom": 1.1, "centre_eV": -5.1, "lower_mark_eV": -7.6, "upper_mark_eV": -2.5}, "O 2p": {"electrons_per_atom": 4.9, "centre_eV": -3.11, "lower_mark_eV": -7.5, "upper_mark_eV": -0.7}}, "shares_within_0.3_eV_of_the_valence_band_top_percent": {"O 2p": 81, "Bi 6s": 11, "Bi 6p": 6, "the rest": 2}, "shares_within_0.3_eV_of_the_conduction_band_bottom_percent": {"Bi 6p": 68, "O 2p": 11, "B 2p": 6, "the rest": 14}, "shares_of_the_highest_filled_state_percent": {"O 2p": 79, "Bi 6s": 12, "Bi 6p": 8, "the rest": 2}, "shares_of_the_lowest_empty_state_percent": {"Bi 6p": 69, "O 2p": 9, "B 2p": 6, "the rest": 16}}, "structure": {"cell": {"a": 7.09, "b": 5.079, "c": 6.546, "beta": 105.24}, "sites": [["Bi", "2a", 0, 0, 0], ["B", "2b", 0, 0.7148, 0.5], ["B", "4c", 0.2485, 0.5587, 0.3051], ["O", "4c", 0.0928, 0.8897, 0.6829], ["O", "4c", 0.1478, 0.5491, 0.4519], ["O", "4c", 0.2084, 0.7034, 0.1227]], "relaxed_in": "r²SCAN", "starting_structure": "a measured one from the Crystallography Open Database"}, "ground_state": {"method": "r²SCAN", "program": "our DFT code", "energy_above_hull_meV_per_atom": 12, "magnetic_order": "none"}, "notes_on_the_results": {"notes": ["The remaining notes are on the crystal's structure and ground state.", "The crystal lies 12 meV per atom above another structure of this formula, one from the Materials Project in space group Pca2_1.", "Without spin–orbit coupling, a wide gap in r²SCAN of an oxide of Bi is typically within about 10% of the measured edge of absorption."]}, "run_times": {"this_property": ["Our DFT code, r²SCAN single point with density of states (10 atoms, 144 k-points, 1,764-point k-mesh for the density of states): 33 s on 16 vCPUs (AMD EPYC)."]}}